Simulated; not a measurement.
{"formula": "ZnWO4", "space_group": "P2/c", "property": "a first look at the phonon spectrum and its stability", "method": {"name": "harmonic phonons in a learned potential, starting from the crystal as relaxed in r²SCAN", "program": "the learned potential PET-MAD", "settings": {"potential": "PET-MAD"}, "run_in": "PET-MAD", "by_quantity": ["standard entropy: PET-MAD, harmonic, on a structure that the potential relaxed and DFT didn't, at 298 K", "heat capacity: PET-MAD, harmonic, at constant volume, on a structure that the potential relaxed and DFT didn't, at 298 K", "highest phonon at Γ without LO–TO splitting: PET-MAD, harmonic, on a structure that the potential relaxed and DFT didn't"], "in_general": "The potential, and not DFT, relaxes the crystal. Force constants come from moving each atom in a supercell. A potential has no electric fields or spins, so the LO–TO splitting is missing. In PET-MAD, 14 of 217 non-magnetic crystals known at room temperature have imaginary modes, and nine in ten of the stable ones' entropies lie within 8% of measured ones (CRC Handbook; Robie and Hemingway, 1995). The potential gives the forces, and no DFT is run. Our own scripts relax the crystal, and find the force constants and frequencies at the calculated wavevectors. phonopy interpolates, and the scripts sum over its modes."}, "notes": ["Harmonic phonons in the learned potential PET-MAD, which learned r²SCAN, from moving each atom in a supercell at least 13 Å across. The potential itself relaxed the crystal, to 10.93 Å³ per atom, and every value here is for that structure, which DFT didn't relax. The potential has no electric fields, so a polar insulator's LO–TO splitting is missing, and the top of its spectrum may be too low.", "Dispersion: every mode's frequency in cm⁻¹ along three lines from Γ, in the reciprocal axes of the conventional cell, up to the wave that doubles the primitive cell. A point with * is interpolated."], "caution": "Some of these results are doubtful; see the notes after them.", "values": {"has_no_imaginary_phonon_by_a_learned_potential": true, "lowest_optical_phonon_at_Γ_(negative_if_imaginary)_by_a_learned_potential_in_cm⁻¹": 81, "highest_phonon_at_Γ_without_the_LO_shift_by_a_learned_potential_in_cm⁻¹": 870, "lowest_phonon_among_the_waves_that_double_the_cell_(negative_if_imaginary)_by_a_learned_potential_in_cm⁻¹": 32, "most_imaginary_phonon_(negative_or_0_if_there_is_none)_by_a_learned_potential_in_cm⁻¹": 0, "top_of_the_phonon_spectrum_by_a_learned_potential_in_cm⁻¹": 886, "mean_phonon_frequency_by_a_learned_potential_in_cm⁻¹": 363, "ratio_of_the_lowest_phonon_gap's_upper_edge_to_its_lower_(1_if_there_is_no_gap)_by_a_learned_potential": 1, "zero-point_energy_by_a_learned_potential_in_meV_per_atom": 67.5, "vibrational_entropy_at_298_K_by_a_learned_potential_in_J/(K·mol_of_atoms)": 20.4, "harmonic_heat_capacity_at_298_K_by_a_learned_potential_in_J/(K·mol_of_atoms)": 18.9}, "structure": {"cell": {"a": 4.675, "b": 5.725, "c": 4.912, "beta": 90.57}, "sites": [["Zn", "2e", 0, 0.1797, 0.25], ["W", "2f", 0.5, 0.683, 0.25], ["O", "4g", 0.2438, 0.124, 0.5969], ["O", "4g", 0.2832, 0.394, 0.0635]], "relaxed_in": "r²SCAN", "starting_structure": "a measured one from the Crystallography Open Database"}, "notes_on_the_results": {"notes": ["Stability: no mode is imaginary at the wavevectors that were calculated. Between them the interpolation dips to 24i cm⁻¹ in a few modes, which is probably its own error.", "At Γ the optical modes are at 81, 119, 142, 142, 150, 164, 175, 181, 186, 228, 249, 261, 267, 268, 298, 309, 325, 325, 351, 393, 414, 438, 484, 497, 519, 522, 626, 640, 673, 728, 749, 828 and 870 cm⁻¹. The whole spectrum's top is 886 cm⁻¹.", "On the zone's boundary, where a wave doubles the cell, the lowest mode at each point is 32 cm⁻¹ at q = (0, 1/2, 0), 64 cm⁻¹ at q = (1/2, 0, 0), 71 cm⁻¹ at q = (1/2, 1/2, 0), 85 cm⁻¹ at q = (1/2, 0, 1/2), 85 cm⁻¹ at q = (0, 0, 1/2), 85 cm⁻¹ at q = (1/2, 1/2, 1/2) and 90 cm⁻¹ at q = (0, 1/2, 1/2). The softest has 70% of its kinetic energy on W and 22% on Zn, and moves the atoms mostly along a. Here q is in the reciprocal axes of the conventional cell.", "The spectrum has no gap wider than 6 cm⁻¹.", "The mean frequency is 363 cm⁻¹. By element it is 161 for Zn, 185 for W and 458 for O. At 298 K the root-mean-square displacement along one axis, averaged over all directions, is 0.123 Å for Zn, 0.108 Å for W and 0.115 Å for O. No displacement here counts as a value, and each may be far off, since they rest on the longest waves, which the interpolation makes too soft.", "The zero-point energy is 67.5 meV per atom, and the vibrational free energy, with it, is 38 meV per atom at 298 K, −51 at 600 K and −223 at 1000 K. At 298 K the entropy is 20.4 and the heat capacity at constant volume 18.9 J/(K·mol of atoms), which is 76% of 3R. These leave out anharmonicity, thermal expansion and any part of the electrons or spins.", "Along (ζ, 0, 0), ζ = 0: 0 (×3), 81, 119, 142, 142, 150, 164, 175, 181, 186, 228, 249, 261, 267, 268, 298, 309, 325, 325, 351, 393, 414, 438, 484, 497, 519, 522, 626, 640, 673, 728, 749, 828, 870; ζ = 1/4*: 17, 58, 89, 90, 128, 137, 157, 162, 174, 176, 189, 193, 233, 253, 254, 267, 277, 290, 293, 324, 330, 380, 386, 418, 438, 465, 494, 525, 566, 632, 661, 664, 724, 788, 844, 869; ζ = 1/2: 64, 68, 75, 126, 128, 130, 151, 162, 172, 185, 190, 207, 224, 239, 247, 256, 268, 272, 312, 325, 326, 397, 397, 409, 425, 439, 492, 529, 589, 639, 644, 670, 701, 845, 847, 862.", "Along (0, ζ, 0), ζ = 0: as above; ζ = 1/4*: 13i, 35, 70, 78, 121, 126, 158, 162, 164, 179, 180, 189, 236, 246, 265, 269, 282, 292, 299, 342, 346, 364, 391, 418, 422, 478, 508, 521, 529, 642, 666, 680, 720, 751, 844, 879; ζ = 1/2: 32, 56, 80, 111, 111, 143, 157, 158, 165, 166, 182, 191, 237, 241, 266, 278, 285, 287, 318, 331, 368, 369, 390, 409, 425, 470, 510, 525, 534, 643, 681, 718, 721, 745, 869, 882.", "Along (0, 0, ζ), ζ = 0: as above; ζ = 1/4*: 12i, 38, 86, 96, 111, 118, 138, 152, 163, 182, 192, 203, 243, 247, 258, 261, 275, 302, 317, 337, 337, 346, 384, 412, 441, 475, 495, 519, 611, 621, 651, 671, 743, 760, 843, 859; ζ = 1/2: 85 (×2), 99 (×2), 123 (×2), 158 (×2), 176 (×2), 196 (×2), 230 (×2), 247 (×2), 292 (×2), 327 (×2), 352 (×2), 396 (×2), 451 (×2), 511 (×2), 633 (×2), 671 (×2), 784 (×2), 850 (×2)."], "on_the_method": {"caveats": ["Stability: no mode is imaginary at the wavevectors that were calculated. Between them the interpolation dips to 24i cm⁻¹ in a few modes, which is probably its own error."]}}, "run_times": {"this_calculation": ["The learned potential PET-MAD, relaxation, and finite-displacement phonons in a supercell (192 atoms, 72 displacements): 64 s on 4 vCPUs (AMD EPYC).", "phonopy, phonon spectrum and thermal properties from given force constants (12 atoms): 2 s on 4 vCPUs (AMD EPYC).", "phonopy, phonon dispersion from given force constants (12 atoms): 2 s on 4 vCPUs (AMD EPYC).", "Together these used 4.5 vCPU-minutes."]}}